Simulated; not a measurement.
{"material": "amorphous SiO₂/largely crystalline HfO₂ with an oxide layer of 75% Pa and 25% Nb", "family": "dipole layers between amorphous silica and largely crystalline hafnia", "design": {"dopant": "Nb", "codopant": "Pa", "share": 75}, "added_cations_1e14_per_cm2": {"Nb": 1.81, "Pa": 5.44}, "method": "Learned potentials made this structure. NEP89 quenched the two films, and PET-MAD relaxed them, and then, with every mass set to 25 u, melted the middle of the stack at 5000 K, held it at 3200 K for 4.5 ps, cooled it to 1400 K in 9 ps and then to 100 K, and relaxed it. r²SCAN at 500 eV (PAW, Γ point, dipole correction) then relaxed it for up to 12 steps, towards 0.12 eV/Å. Atoms tagged 0 stayed where the potentials put them, and those tagged 2 moved as one body. The undoped stacks' and crystalline oxides' values were calculated beforehand in the DFT code, with the same PAW files. A threshold shift is the vacuum step of a blank, which is the same stack with a layer of HfO₂, less this stack's.", "check_against_measurements": "This method missed its check: for six elements, differences between mean shifts were 0.32 V off, where 0.25 was allowed and predicting no change gives 0.44. That supports a large change's direction, and not its size. The other quantities are unchecked. No measured shift was compared for Nb. No measured shift was compared for Pa.", "limits": "There is no silicon channel, gate metal or fixed charge, and the layer was put at the interface by hand. The potentials have no explicit long-range electrostatics. PET-MAD's energies favour large dipoles more than r²SCAN's do, so it probably exaggerates differences between layers. The slab's free faces can set its gap. The melt's height is fixed by an assumed volume for each oxide, which the added thickness mostly repeats.", "note": "This is one small glass. Its step scatters from glass to glass by 0.6 to 1.2 V, depending on the layer, so only the mean of many is a prediction. A state's shares are as the DFT code divides it among the atoms, and another division would give other shares.", "zero_of_the_shifts": "The blank only adds HfO₂ to HfO₂, which should shift nothing, yet its vacuum step lies 0.26 ± 0.05 V from that of the stack with no layer, for an unknown cause. So the zero of these shifts is unsure by about that much, and those from the blank were mostly more negative than the measured ones. This layer's mean shift is negative from the blank and positive from the stack with no layer, so the calculation doesn't show which way it moves a threshold.", "threshold_shift_of_all_cells_V": {"mean": -0.155, "standard_error": 0.06, "cells": 128, "mean_from_the_stack_with_no_layer": 0.11}, "r2SCAN": {"vacuum_step_hafnia_less_silica_eV": -1.827, "slab_gap_eV": 2.625, "highest_filled_state_shares": {"Si": 0.0, "O": 0.95, "Hf": 0.04, "Nb": 0.0, "Pa": 0.0}, "lowest_empty_state_shares": {"Si": 0.0, "O": 0.09, "Hf": 0.0, "Nb": 0.0, "Pa": 0.9}, "threshold_shift_V": -0.478, "largest_force_left_eV_per_angstrom": 0.114, "dopants": {"Nb": {"effective_coordination_number": 5.16, "oxygen_bond_angstrom": 1.944, "share_of_its_oxygens_on_Si": 0.27, "share_of_its_oxygens_on_Hf": 0.64}, "Pa": {"effective_coordination_number": 6.11, "oxygen_bond_angstrom": 2.222, "share_of_its_oxygens_on_Si": 0.65, "share_of_its_oxygens_on_Hf": 0.32}}, "Si_O_Si_bridges": 36, "oxygens_on_one_Si": 24, "O_O_bonds": 0}, "structure_from_the_learned_potentials": {"cell_angstrom": [10.5, 10.5, 30.0], "elements": "Si O Si Si Si O O Si O O Si O O O O O Si O Si O O O O Si O Si Si O O O O Si O O O Si Si Si O O O Si Si Si Si O Si O O O O O O Si O O Si O O O O O O O O O Si O O Si O O Hf Hf O O O O Hf O Hf O O O O O O O Hf O O O O Hf Hf O O O Hf Hf O O Hf Hf O O O Hf O O O O O O O Hf Hf O Hf O O O O O O O O Hf O Hf O Hf Hf O O Hf O Hf O Hf O Hf Hf O O O O O O Nb O O Pa O O Pa O O O Nb Pa Pa O O O Pa O O O O Pa O", "tags": "0001010000011000011101010110001101000011101101101010110000110100111010112122212111221112112122221221222122112211222122111122111212112112212211111111111111111111111111111111", "positions_angstrom": [[4.517, 4.554, 6.252], [3.075, 4.313, 6.946], [4.161, 9.939, 6.269], [9.292, 6.703, 11.911], [8.043, 7.101, 6.335], [4.259, 0.8, 10.282], [4.951, 3.144, 5.596], [3.866, 0.668, 8.75], [1.1, 3.578, 8.612], [8.564, 9.489, 8.701], [5.426, 1.963, 6.613], [0.199, 7.195, 12.558], [2.179, 0.552, 16.616], [9.339, 2.092, 8.34], [1.422, 2.11, 6.505], [8.844, 5.83, 5.738], [1.598, 0.598, 7.086], [8.068, 7.55, 12.582], [5.201, 0.45, 11.54], [9.247, 7.271, 10.39], [9.036, 8.365, 6.397], [2.743, 2.988, 15.845], [6.899, 2.22, 7.178], [6.802, 2.374, 12.985], [2.257, 0.732, 8.564], [5.311, 6.879, 10.906], [0.534, 8.792, 12.707], [7.51, 6.721, 7.833], [4.508, 1.939, 7.967], [8.569, 0.456, 6.444], [3.785, 7.404, 11.118], [3.303, 8.532, 12.19], [5.689, 4.797, 7.359], [10.448, 6.569, 16.698], [2.621, 10.382, 6.05], [6.006, 6.187, 8.131], [9.541, 4.578, 6.454], [8.461, 1.982, 6.959], [5.559, 5.874, 9.658], [6.221, 8.126, 10.459], [1.84, 9.169, 11.829], [9.264, 9.726, 7.234], [3.161, 1.812, 16.878], [6.194, 1.076, 17.046], [1.624, 3.633, 7.059], [3.083, 7.883, 13.656], [0.042, 5.244, 15.832], [5.227, 0.574, 5.798], [4.534, 5.01, 14.465], [0.638, 4.596, 6.195], [9.774, 2.977, 13.299], [5.017, 7.252, 7.411], [4.144, 10.106, 14.852], [5.616, 9.483, 14.919], [9.304, 4.631, 8.088], [4.519, 5.859, 5.261], [5.155, 7.275, 5.784], [0.322, 10.137, 7.278], [8.928, 5.165, 12.17], [4.432, 9.7, 12.217], [6.736, 7.377, 5.4], [7.71, 1.332, 13.898], [4.384, 8.617, 5.363], [4.37, 9.854, 7.909], [9.763, 0.933, 15.689], [9.941, 3.433, 10.563], [9.12, 3.57, 11.94], [8.979, 3.137, 5.937], [1.373, 5.217, 14.904], [10.008, 3.449, 8.973], [5.375, 1.736, 12.56], [7.676, 2.857, 11.705], [3.677, 2.878, 23.218], [1.758, 6.19, 20.663], [8.921, 1.467, 22.733], [3.68, 1.506, 24.693], [1.93, 3.996, 22.916], [3.641, 7.867, 21.147], [0.179, 2.881, 23.214], [5.27, 8.19, 19.33], [5.422, 6.692, 20.667], [7.22, 5.441, 20.881], [5.426, 1.467, 22.732], [3.675, 6.765, 24.664], [9.008, 0.02, 19.221], [0.599, 1.902, 18.619], [6.887, 8.223, 17.546], [1.932, 9.252, 22.904], [5.438, 1.342, 20.528], [6.66, 5.889, 16.348], [7.178, 4.326, 24.737], [0.182, 2.31, 21.044], [3.674, 4.323, 24.739], [0.181, 8.136, 23.185], [5.426, 5.474, 24.302], [8.926, 3.993, 22.922], [8.885, 7.905, 19.006], [3.684, 9.562, 24.723], [8.931, 0.211, 24.31], [8.525, 7.046, 17.106], [5.426, 3.994, 22.927], [0.18, 4.326, 24.731], [7.181, 8.132, 23.189], [2.026, 1.523, 20.289], [0.177, 6.766, 24.656], [5.423, 6.721, 22.71], [5.59, 5.606, 18.873], [7.16, 4.174, 19.403], [5.435, 9.25, 22.908], [1.93, 6.725, 22.706], [0.06, 3.911, 16.827], [7.16, 2.724, 21.078], [7.175, 1.508, 24.694], [0.182, 9.563, 24.723], [0.18, 1.507, 24.684], [8.767, 1.448, 20.639], [3.682, 8.133, 23.186], [7.175, 6.766, 24.665], [10.436, 3.859, 18.852], [1.903, 4.255, 19.476], [8.712, 2.85, 19.159], [2.217, 7.202, 19.107], [8.922, 6.722, 22.707], [7.184, 9.562, 24.728], [7.214, 7.961, 21.017], [3.678, 2.669, 20.998], [1.2, 8.776, 17.161], [1.929, 5.474, 24.295], [3.092, 2.179, 18.508], [7.175, 2.879, 23.22], [6.206, 0.465, 18.566], [9.0, 6.66, 20.568], [8.928, 5.473, 24.297], [0.22, 7.641, 21.123], [7.318, 2.227, 16.77], [5.433, 0.211, 24.312], [1.934, 1.469, 22.731], [7.307, 9.236, 19.339], [8.93, 9.251, 22.905], [1.933, 0.212, 24.309], [9.173, 9.141, 16.634], [3.196, 8.917, 19.404], [5.184, 7.188, 17.365], [3.81, 4.557, 17.456], [6.708, 9.429, 13.726], [1.526, 10.178, 19.554], [3.343, 6.658, 16.319], [10.402, 5.201, 20.441], [6.725, 0.171, 11.067], [3.846, 4.057, 19.219], [9.085, 4.986, 15.119], [0.594, 9.108, 14.325], [8.695, 9.562, 14.612], [4.742, 1.604, 16.639], [6.528, 10.335, 16.013], [6.589, 6.063, 14.237], [5.496, 2.983, 19.187], [8.214, 7.491, 15.072], [5.411, 7.899, 15.32], [3.138, 4.862, 15.594], [0.188, 0.005, 17.679], [2.611, 8.752, 15.612], [3.832, 0.168, 20.402], [9.711, 9.693, 12.304], [3.909, 8.885, 17.455], [8.777, 2.771, 15.225], [7.076, 0.163, 20.888], [3.798, 5.347, 20.689], [8.617, 5.343, 18.507], [5.769, 6.196, 12.317], [8.069, 9.064, 10.712], [6.876, 3.674, 14.012]]}, "structure_after_r2SCAN": {"cell_angstrom": [10.5, 10.5, 30.0], "elements": "Si O Si Si Si O O Si O O Si O O O O O Si O Si O O O O Si O Si Si O O O O Si O O O Si Si Si O O O Si Si Si Si O Si O O O O O O Si O O Si O O O O O O O O O Si O O Si O O Hf Hf O O O O Hf O Hf O O O O O O O Hf O O O O Hf Hf O O O Hf Hf O O Hf Hf O O O Hf O O O O O O O Hf Hf O Hf O O O O O O O O Hf O Hf O Hf Hf O O Hf O Hf O Hf O Hf Hf O O O O O O Nb O O Pa O O Pa O O O Nb Pa Pa O O O Pa O O O O Pa O", "tags": "0001010000011000011101010110001101000011101101101010110000110100111010112122212111221112112122221221222122112211222122111122111212112112212211111111111111111111111111111111", "positions_angstrom": [[4.517, 4.554, 6.252], [3.075, 4.313, 6.946], [4.161, 9.939, 6.269], [9.37, 6.768, 11.955], [8.043, 7.101, 6.335], [4.28, 0.822, 10.283], [4.951, 3.144, 5.596], [3.866, 0.668, 8.75], [1.1, 3.578, 8.612], [8.564, 9.489, 8.701], [5.426, 1.963, 6.613], [0.266, 7.243, 12.647], [2.247, 0.706, 16.584], [9.339, 2.092, 8.34], [1.422, 2.11, 6.505], [8.844, 5.83, 5.738], [1.598, 0.598, 7.086], [8.122, 7.542, 12.648], [5.246, 0.5, 11.531], [9.343, 7.409, 10.46], [9.036, 8.365, 6.397], [2.819, 3.174, 15.865], [6.899, 2.22, 7.178], [6.842, 2.456, 13.006], [2.257, 0.732, 8.564], [5.373, 6.888, 10.951], [0.602, 8.846, 12.754], [7.51, 6.721, 7.833], [4.508, 1.939, 7.967], [8.569, 0.456, 6.444], [3.851, 7.429, 11.175], [3.357, 8.587, 12.209], [5.689, 4.797, 7.359], [10.461, 6.681, 16.678], [2.621, 10.382, 6.05], [6.006, 6.187, 8.131], [9.541, 4.578, 6.454], [8.461, 1.982, 6.959], [5.582, 5.912, 9.675], [6.305, 8.142, 10.556], [1.881, 9.202, 11.822], [9.264, 9.726, 7.234], [3.234, 1.967, 16.866], [6.26, 1.195, 17.034], [1.624, 3.633, 7.059], [3.116, 8.01, 13.699], [0.033, 5.406, 15.738], [5.227, 0.574, 5.798], [4.66, 5.218, 14.582], [0.638, 4.596, 6.195], [9.817, 3.055, 13.298], [5.017, 7.252, 7.411], [4.242, 10.222, 14.85], [5.708, 9.591, 14.909], [9.304, 4.631, 8.088], [4.519, 5.859, 5.261], [5.155, 7.275, 5.784], [0.322, 10.137, 7.278], [9.02, 5.218, 12.085], [4.49, 9.749, 12.226], [6.736, 7.377, 5.4], [7.784, 1.439, 13.916], [4.384, 8.617, 5.363], [4.37, 9.854, 7.909], [9.808, 1.071, 15.673], [9.974, 3.394, 10.563], [9.165, 3.619, 11.925], [8.979, 3.137, 5.937], [1.41, 5.369, 14.882], [10.008, 3.449, 8.973], [5.438, 1.776, 12.569], [7.697, 2.938, 11.711], [3.723, 2.976, 23.234], [1.811, 6.316, 20.675], [8.966, 1.566, 22.749], [3.725, 1.604, 24.708], [1.975, 4.094, 22.932], [3.667, 8.001, 21.15], [0.224, 2.98, 23.229], [5.292, 8.318, 19.338], [5.461, 6.829, 20.679], [7.266, 5.578, 20.905], [5.471, 1.566, 22.748], [3.72, 6.864, 24.679], [9.069, 0.188, 19.222], [0.654, 2.084, 18.587], [6.922, 8.367, 17.589], [1.978, 9.351, 22.92], [5.478, 1.484, 20.542], [6.78, 6.043, 16.37], [7.223, 4.425, 24.752], [0.236, 2.411, 21.063], [3.72, 4.422, 24.754], [0.226, 8.234, 23.2], [5.471, 5.572, 24.318], [8.972, 4.091, 22.937], [8.948, 8.08, 19.042], [3.729, 9.66, 24.738], [8.976, 0.31, 24.326], [8.578, 7.234, 17.164], [5.471, 4.092, 22.942], [0.225, 4.424, 24.747], [7.226, 8.231, 23.204], [2.07, 1.691, 20.28], [0.222, 6.864, 24.672], [5.469, 6.819, 22.726], [5.635, 5.742, 18.887], [7.21, 4.326, 19.43], [5.48, 9.349, 22.923], [1.975, 6.824, 22.722], [-0.029, 4.044, 16.715], [7.202, 2.852, 21.084], [7.22, 1.606, 24.71], [0.227, 9.662, 24.738], [0.225, 1.605, 24.699], [8.821, 1.598, 20.651], [3.727, 8.232, 23.202], [7.22, 6.864, 24.681], [10.485, 4.033, 18.797], [1.943, 4.364, 19.485], [8.794, 3.037, 19.2], [2.278, 7.314, 19.11], [8.967, 6.821, 22.723], [7.23, 9.661, 24.743], [7.253, 8.094, 21.024], [3.725, 2.798, 21.002], [1.279, 8.953, 17.183], [1.975, 5.572, 24.311], [3.168, 2.34, 18.485], [7.22, 2.978, 23.235], [6.266, 0.607, 18.556], [9.052, 6.798, 20.586], [8.973, 5.572, 24.313], [0.271, 7.764, 21.13], [7.386, 2.349, 16.764], [5.478, 0.31, 24.327], [1.979, 1.568, 22.747], [7.36, 9.39, 19.37], [8.975, 9.349, 22.921], [1.978, 0.31, 24.324], [9.239, 9.335, 16.686], [3.237, 9.053, 19.399], [5.235, 7.321, 17.374], [3.802, 4.818, 17.475], [6.804, 9.547, 13.719], [1.571, 10.352, 19.528], [3.343, 6.87, 16.3], [10.448, 5.34, 20.412], [6.765, 0.222, 11.032], [3.9, 4.214, 19.215], [9.111, 5.168, 14.946], [0.683, 9.233, 14.352], [8.78, 9.716, 14.64], [4.811, 1.727, 16.611], [6.626, 10.451, 16.0], [6.749, 6.185, 14.26], [5.544, 3.138, 19.2], [8.265, 7.728, 15.133], [5.49, 8.012, 15.32], [3.182, 5.057, 15.601], [0.247, 0.15, 17.705], [2.702, 8.929, 15.632], [3.885, 0.31, 20.37], [9.738, 9.704, 12.369], [3.99, 9.037, 17.454], [8.838, 2.895, 15.214], [7.12, 0.302, 20.893], [3.847, 5.468, 20.704], [8.654, 5.525, 18.522], [5.856, 6.207, 12.356], [8.106, 9.122, 10.718], [6.938, 3.759, 14.033]]}, "run_times": ["melt and quench of 2 cells with the learned potential PET-MAD, 64 runs (172 atoms): 2,257 to 5,533 s each on 4 vCPUs (AMD EPYC, Intel Xeon).", "r²SCAN relaxation, 128 runs (172 atoms): 308 to 2,374 s each on 16 vCPUs (AMD EPYC, Intel Xeon).", "HSE06 single point, 4 runs (172 atoms): 555 to 691 s each on 16 vCPUs (AMD EPYC)."]}